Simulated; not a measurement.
{"formula": "Tl2TeI6", "space_group": "P2_1/c", "property": "an insulator's quasiparticle gap, as photoemission measures it", "method": {"name": "a repeat of G₀W₀, starting from the crystal as relaxed in r²SCAN+rVV10", "program": "VASP 6.6.1", "settings": {"start": "r²SCAN"}, "as_run": ["G₀W₀ was repeated only on a coarser k-mesh and with the smaller bases, with no estimate of the repeat's own error. The corrections for finer meshes and for the largest basis are our DFT code's in both results, and are unchecked."], "by_quantity": ["band gap, least direct gap: G₀W₀ from r²SCAN"], "the_first_calculation_in_general": "One step of many-body perturbation theory corrects a starting functional's band edges for screened exchange and correlation. Excitons, phonons and spin–orbit coupling, which usually lower absorption edges, are left out. Started from r²SCAN it averaged 0.1 eV above 24 simple solids' measured gaps, and started from HSE06 0.3, scattering by 0.2. From r²SCAN, shallow filled d levels left gaps too narrow, by 1.4 eV in CuCl and 0.5 in ZnO, probably partly because our basis is incomplete. Our DFT code calculates the quasiparticle levels. Our own scripts extrapolate them in plane waves and k-points, interpolate the corrections onto the crystal's denser bands, and for heavy atoms may estimate spin–orbit coupling from its effect in r²SCAN."}, "notes": ["VASP repeated G₀W₀ from r²SCAN on the ground state's structure, with its own PAW files, on 1 k-point. A band edge lies off that mesh, so the two codes are taken to differ there as they do on it. VASP also repeated the runs that extrapolate the basis, up to a cutoff of 165 eV in the screening, on a coarse mesh. The corrections for finer meshes and higher cutoffs are our DFT code's."], "caution": "Some of these results are doubtful; see the notes after them.", "structure": {"cell": {"a": 7.682, "b": 8.34, "c": 13.541, "beta": 123.75}, "sites": [["Tl", "4e", 0.2903, 0.096, 0.753], ["Te", "2a", 0, 0, 0], ["I", "4e", 0.1619, 0.0061, 0.2553], ["I", "4e", 0.2266, 0.6947, 0.0394], ["I", "4e", 0.3616, 0.1917, 0.0443]], "relaxed_in": "r²SCAN+rVV10", "starting_structure": "a measured one from the Crystallography Open Database"}, "values": {"band_gap_by_G₀W₀_from_r²SCAN_in_eV": 2.46, "least_direct_gap_by_G₀W₀_from_r²SCAN_in_eV": 2.59, "excess_of_the_least_direct_gap_over_the_band_gap_by_G₀W₀_from_r²SCAN_in_eV": 0.13}, "notes_on_the_results": {"notes": ["Band gap by G₀W₀: 2.46 eV with VASP's runs in place of those of our DFT code, against 2.43 from our DFT code alone. The least direct gap is 2.59 eV, against 2.56.", "G₀W₀ was repeated only on a coarser k-mesh and with the smaller bases, with no estimate of the repeat's own error. The corrections for finer meshes and for the largest basis are our DFT code's in both results, and are unchecked."]}, "run_times": {"this_calculation": ["VASP, G₀W₀@r²SCAN quasiparticle energies with their ground state, 3 runs (18 atoms, 1 k-point): from 15 min (1,860 bands, 100 eV screening cutoff) to 55 min (3,660 bands, 165 eV screening cutoff) on 60 vCPUs, summing to 97 min."]}}